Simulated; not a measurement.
{"formula": "Fr2NaVCl6", "space_group": "Fm-3m", "property": "Bader charges", "method": {"name": "r²SCAN+U+rVV10 (U = 1 eV on V), with Bader's analysis of the density", "program": "our DFT code", "known_error": "In our tests on over 100 crystals, our DFT code's and VASP's mean charges of an element differed by 0.01 e in the median, and by about 0.3 e at most, in perchlorates, where our DFT code's match a calculation with all the electrons."}, "notes": ["A Bader charge is not an oxidation state: in a salt it's usually smaller, and in an alloy it also counts how the atoms share the space.", "Our own script averages the atoms' charges, and gives any maximum of the density on a bond between two like atoms of a non-metal or metalloid to those atoms.", "The values leave out spin–orbit coupling.", "The remaining notes are on the crystal's structure and ground state.", "Nearly all the compounds of Fr from which the hull is built are copies of like elements' compounds, so a missing competing phase is likelier than usual.", "In our tests on five chlorides and bromides, the gap in r²SCAN with a U was up to 1.5 eV too narrow.", "r²SCAN+U+rVV10 can choose the wrong magnetic order, or give one to a crystal that really has none."], "caution": "The crystal's structure or ground state is in some doubt; see the notes after the results.", "values": {"mean_charges_e": {"Fr": 0.88, "Na": 0.89, "V": 1.81, "Cl": -0.74}, "mean_basin_volumes_Å3": {"Fr": 38.9, "Na": 9.1, "V": 9.4, "Cl": 30.1}}, "structure": {"cell": {"a": 10.348}, "sites": [["Fr", "8c", 0.25, 0.25, 0.25], ["Na", "4a", 0, 0, 0], ["V", "4b", 0.5, 0.5, 0.5], ["Cl", "24e", 0.2677, 0, 0]], "relaxed_in": "r²SCAN+U+rVV10 (U = 1 eV on V)", "starting_structure": "a guess, made by putting other elements into another crystal's structure, with its cell estimated from like compounds, by learned potentials and a fit to DFT's volumes"}, "ground_state": {"method": "r²SCAN+U+rVV10", "program": "our DFT code", "energy_above_hull_meV_per_atom": 0, "magnetic_order": "ferromagnetic", "kind_of_order_is_decided_in_this_method": false}, "notes_on_the_results": {"notes": ["The remaining notes are on the crystal's structure and ground state.", "The magnetic order is undecided, since the lowest states are too close to rank with confidence. The spins lie 7.3 Å or more apart and hardly couple, so they would be paramagnetic at all but the lowest temperatures.", "The gap depends on the order: in r²SCAN+U+rVV10 and on the same k-points, another state, with opposed spins and no net moment, has a gap that is 0.08 eV wider."]}, "run_times": {"this_property": ["Our DFT code, r²SCAN+U+rVV10 single point with Bader charges (10 atoms, 6×6×6 k-mesh, spin-polarised): 42 s on 16 vCPUs (Intel Xeon)."]}}